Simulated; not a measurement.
{"formula": "C16H12Br2F2S2", "space_group": "P-1", "property": "effective masses", "method": {"name": "r²SCAN+rVV10 without spin–orbit coupling or phonons, as the bare bands' conductivity masses, averaged over each edge's carriers at 300 K", "program": "The DFT code and BoltzTraP2 26.3.1"}, "notes": ["A carrier's mass is the harmonic mean over directions.", "The distance to the next band is the least at one k-point, among the states within 0.1 eV of the edge.", "Coordinates of k are in the reciprocal axes of the conventional cell.", "The remaining notes are on the crystal's structure and ground state.", "In a crystal of molecules, the gap in r²SCAN+rVV10 was typically 35 to 45% narrower than by G₀W₀ in our tests."], "caution": "Some of these results are doubtful; see the notes after them.", "values": {"electron_mass_mₑ": 1.4, "electron_masses_by_direction_mₑ": {"at 10° from b": 0.72, "at 9° from the normal to the ab plane": 2.4, "at 15° from the normal to the bc plane": 2.8}, "electron_density_of_states_mass_mₑ": 1.6, "effective_density_of_conduction_states_at_300_K_per_cm3": 4.9e+19, "conduction_bottom_at": "zone-boundary point k = (0, 0, 0.5)", "distance_to_the_next_conduction_band_eV": 0.03, "hole_mass_mₑ": 6.0, "hole_masses_by_direction_mₑ": {"at 4° from b": 3.1, "at 14° from the normal to the bc plane": 7.9, "at 3° from the normal to the ab plane": 19}, "hole_density_of_states_mass_mₑ": 8.5, "effective_density_of_valence_states_at_300_K_per_cm3": 6.3e+20, "valence_top_at": "near k = (0.25, 0.05, −0.36)", "distance_to_the_next_valence_band_eV": 0.0}, "structure": {"cell": {"a": 6.839, "b": 9.651, "c": 12.692, "alpha": 71.04, "beta": 73.9, "gamma": 76.92}, "sites": [["C", "2i", 0.0093, 0.0645, 0.2128], ["C", "2i", 0.0356, 0.9233, 0.6764], ["C", "2i", 0.0697, 0.8158, 0.8682], ["C", "2i", 0.0808, 0.5073, 0.3265], ["C", "2i", 0.1419, 0.793, 0.6536], ["C", "2i", 0.1458, 0.9335, 0.1781], ["C", "2i", 0.1724, 0.6842, 0.8457], ["C", "2i", 0.207, 0.6691, 0.7362], ["C", "2i", 0.2245, 0.3786, 0.291], ["C", "2i", 0.295, 0.5246, 0.7098], ["C", "2i", 0.2755, 0.3739, 0.1781], ["C", "2i", 0.3052, 0.2558, 0.3699], ["C", "2i", 0.3849, 0.2477, 0.1484], ["C", "2i", 0.4081, 0.1276, 0.3412], ["C", "2i", 0.4441, 0.1187, 0.2296], ["C", "2i", 0.4681, 0.0265, 0.796], ["H", "2i", 0.0231, -0.0123, 0.3902], ["H", "2i", -0.0021, 0.4695, 0.4151], ["H", "2i", 0.0568, 0.8453, 0.1923], ["H", "2i", 0.1662, 0.5925, 0.3234], ["H", "2i", 0.2212, 0.5922, 0.914], ["H", "2i", 0.2144, 0.9651, 0.0868], ["H", "2i", 0.2185, 0.4686, 0.1146], ["H", "2i", 0.3578, 0.5395, 0.6186], ["H", "2i", 0.346, 0.0853, 0.7506], ["H", "2i", 0.4166, 0.4646, 0.7554], ["H", "2i", 0.4051, 0.013, 0.887], ["H", "2i", 0.4568, 0.0305, 0.406], ["S", "2i", 0.1074, 0.3956, 0.7598], ["S", "2i", 0.3473, 0.8421, 0.2566], ["Br", "2i", 0.2717, 0.2632, 0.5225], ["Br", "2i", 0.4471, 0.2555, 0.9906], ["F", "2i", 0.0394, 0.8279, 0.9749], ["F", "2i", 0.1737, 0.7833, 0.5459]], "relaxed_in": "r²SCAN+rVV10", "starting_structure": "a measured one from the Crystallography Open Database"}, "ground_state": {"method": "r²SCAN+rVV10", "program": "dft", "energy_above_hull_meV_per_atom": 193, "magnetic_order": "none"}, "notes_on_the_results": {"notes": ["HSE06 puts the valence top at zone-boundary point k = (0, 0, 0.5), so the holes' masses may differ from these.", "The remaining notes are on the crystal's structure and ground state.", "Its volume ends 5% smaller than in the measured structure from which it began. The calculation leaves out thermal and zero-point expansion."], "on_the_method": {"known_error": "We have no test on crystals of molecules or on bands as narrow as its holes', whose masses depend strongly on the functional, and whose real carriers often hop as small polarons."}}, "run_times": {"this_property": ["r²SCAN+rVV10 single point with band energies, 6 runs (68 atoms, 18 k-points): from 22 s (bands at 1 k-point) to 2.8 min (bands at 320 k-points) on 16 vCPUs (Intel Xeon), summing to 10 min.", "BoltzTraP2, band interpolation and Boltzmann transport (68 atoms, 8 bands, 534 irreducible k-points): 4 s on 4 vCPUs (AMD EPYC).", "Together these used 2.7 vCPU-hours."]}}